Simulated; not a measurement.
{"formula": "SrCa2Pd2", "space_group": "P4/mbm", "property": "plasma frequency and Fermi velocity", "method": {"name": "r²SCAN", "program": "The DFT code and BoltzTraP2 26.3.1", "known_error": "In our tests on 28 metals, its plasma frequencies missed the measured ones by 13% in the median and were mostly too high, most of all in the magnets Fe and FeSn, at 1.7 and 2.6 times the measured."}, "notes": ["BoltzTraP2 interpolated the bands from 532 irreducible k-points. The sums over the Fermi surface are at 300 K, without spin–orbit coupling. The plasma frequency is Drude's, unscreened. All electrons are taken to have one mean free path λ, which isn't calculated. Correlations that make electrons heavier are left out."], "values": {"plasma_frequency_eV": 2.36, "rms_fermi_velocity_1e5_m_per_s": 4.58, "resistivity_times_mean_free_path_1e-16_ohm_m2": 42.2, "lowest_plasma_frequency_eV": 2.06, "highest_plasma_frequency_eV": 2.87, "resistivity_times_mean_free_path_along_best_axis_1e-16_ohm_m2": 29.4, "resistivity_times_mean_free_path_along_worst_axis_1e-16_ohm_m2": 53.9}, "structure": {"cell": {"a": 7.981, "c": 4.199}, "sites": [["Sr", "2a", 0, 0, 0], ["Ca", "4h", 0.1559, 0.6559, 0.5], ["Pd", "4g", 0.3749, 0.8749, 0]], "relaxed_in": "r²SCAN", "starting_structure": "a calculated one from the Open Quantum Materials Database"}, "ground_state": {"method": "r²SCAN", "program": "dft", "energy_above_hull_meV_per_atom": 63, "magnetic_order": "none"}, "notes_on_the_results": {"notes": ["The plasma frequency is 2.06 eV in the ab plane and 2.87 along c, with a root mean square of 2.36. On their own k-mesh, these sums have 0.27 states per eV and atom at the Fermi level.", "The resistivity times λ is 53.9 × 10⁻¹⁶ Ω m² in the ab plane and 29.4 along c, with a harmonic mean of 42.2."]}, "run_times": {"this_property": ["r²SCAN single point with band energies (10 atoms, 160 k-points, bands at 42 k-points): 20 s on 4 vCPUs (AMD EPYC).", "r²SCAN single point with band energies, 6 runs (10 atoms, 160 k-points): from 9 s (bands at 90 k-points) to 25 s (bands at 532 k-points) on 16 vCPUs (AMD EPYC), summing to 94 s.", "BoltzTraP2, band interpolation and Boltzmann transport, 4 runs (10 atoms): from 3 s (6 bands, 42 irreducible k-points) to 5 s (6 bands, 532 irreducible k-points) on 4 vCPUs (AMD EPYC), summing to 15 s.", "Together these used 27 vCPU-minutes."]}}